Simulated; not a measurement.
{"defect": "a dangling bond on Ga, backed by three N", "passivant": "Br", "place": "0.8 Å into the Al₀.₂₅Ga₀.₇₅N from interface 1, the Ga face, (0001), of Al₀.₂₅Ga₀.₇₅N under Al₂O₃", "stack": "Al₂O₃ on Al₀.₂₅Ga₀.₇₅N(0001)", "series": ["one dangling bond's passivants (at H159, a dangling bond on Ga, backed by three N) in a stack of Al₂O₃ on Al₀.₂₅Ga₀.₇₅N(0001), by the passivant", "Br, at the dangling bond that H159 leaves in a stack of Al₂O₃ on Al₀.₂₅Ga₀.₇₅N(0001), and in stacks of the same bonding, by the channel's share of Al"], "model": "The clean cell has 285 atoms and is 11.5 × 11.5 Å in the plane. It repeats 13 Å of Al₀.₂₅Ga₀.₇₅N and 11 Å of amorphous Al₂O₃, with no vacuum. The cell is a periodic stack of 13 Å of Al₀.₂₅Ga₀.₇₅N(0001), at GaN's r²SCAN lattice in the plane, and 11 Å of amorphous Al₂O₃, of about 3.2 g/cm³. The alloy's Al atoms lie at random, while its band edges are those of an ordered crystal. The channel's two faces have 12 N–Al, 10 Ga–O, 4 Al–O, 3 N–H and 1 Ga–H bonds. The film has just enough oxygen to close every shell. The learned potentials NEP89 and PET-MAD melted the film and cooled it over about 110 ps, with restraints that kept the faces' chosen bonds, the layers and a small dipole, and hindered its crystallising. It was chosen from several such quenches for a clean gap and a weak field in the channel, in r²SCAN, as Al₂O₃ on GaN(0001), whose elements were then changed. r²SCAN made and undid 24 defects in it, to let it settle, and relaxed its atoms and its period. A real interface has many local structures, and this is only one model. The disorder of so small a cell leaves a built-in field of about 0.6 V/nm in the film, in HSE06, which shifts its levels with depth. The Al₂O₃ has partly ordered, following the crystal, with its O in five planes, so it is no true glass, though its band edges are taken as the glass's.", "method": "Plane-wave PAW DFT in our DFT code, with waves that fade out about a cutoff of 510 eV and end at 561, the one k-point (¼, ¼, ¼) and 0.01 eV of Gaussian smearing. The meta-GGA r²SCAN and the screened hybrid HSE06 each relaxed all the atoms, at a fixed lattice. The learned potential PET-MAD, which knows no charge, relaxed 12 starts of the bare defect and 40 with the passivant, and proposed their forms. Rough neutral single points, and then the relaxed states' orbitals, suggested which charges could be stable with the Fermi level between about -0.2 and 5.2 eV on HSE06's scale below. No charge past ±4 was tried, nor past ±2 in a cell that differs from the clean one only by an O atom or an added H. r²SCAN relaxed the likeliest forms, and any that were built by rule, with the charge +1, 0 or −1 when bare and +4, +3, +2, +1 or 0 with the passivant. In each charge that the passivated one held, it also relaxed any new form among the lowest two that another learned potential found from those forms and 32 or more distortions. For the passivated defect that search had two rounds, whose starts and forms are counted together, repeats included. The second had more and other distortions, and handed up to twice as many forms to r²SCAN. HSE06 relaxed the lowest of them, and further starts. Each charge's lowest state was then solved again with a free spin and a search for lower electronic states. A charge counts only if it stays at the defect, and its periodic images are removed by this study's own solution of Komsa and Pasquarello's model for layered dielectrics. The single points are only of the charges that HSE06 holds. So small a cell can't show a shallow level. A layer's band edges are calculated apart, in the same functional on a k-mesh, and lined up by the potential at its inner atoms. They are the bulk material's, and lack a thin layer's confinement, though a monolayer's are those of the lone sheet. A crystal's have r²SCAN's shift from spin–orbit coupling, which nothing else has, and a glass's lie in the tails of its bands. No energy has vibrations or temperature.", "known_errors": "Against 10 measured activation energies of H₂'s reaction with dangling bonds and of the H's loss, with zero-point terms, HSE06 was 0.35 eV off on average (16% of their size). That missed our marks, but beat predicting no change between like cases. The others' mean misses were: HISS 0.36 eV (17%), r²SCAN 0.39 eV (18%). At the Si and Ge of a channel, its barriers counted from H₂ in the gas were on average 0.33 eV too low (21%), and its energies to free an H atom 0.48 eV too high (18%). Some of the measured barriers count from H₂ dissolved in the oxide, which could move that first error by 0.1 eV (6%) either way. Those are all in Si, SiGe, SiC or SiO₂, and no other material's, passivant's or step's energy was checked. r²SCAN's anharmonic X–H stretches were on average 2.6% from 12 measured ones, some of them on free surfaces. That failed our check, as it did no better between like cases than predicting no change. Against 10 measured levels of dangling bonds at Si and SiC under SiO₂, HSE06 was 0.58 eV off on average (28% of the gap). That failed our check, as it did no better between like cases than predicting no change. On Si its +1/0 levels were on average 0.31 eV too low (28%), and its 0/−1 levels 0.13 eV too high (12%). On SiC those of a C adatom over a second-layer C, which may not be the measured centre, were 2.01 eV too high (62%). On the hollow site, which was tried afterwards, its +1/0 level was 0.43 eV too low (13%), and its 0/−1 level 0.92 eV too high (28%). Against 46 measured levels of main-group defects in bulk crystals, placed in the middle of such stacks' channels, HSE06 gave a value for 43, and was 0.13 eV off on average (7% of the gap). That missed our marks, but beat predicting no change between like cases. Against 24 measured levels of transition metals placed likewise, HSE06 was 0.18 eV off on average (13% of the gap). That passed our check. Against 9 measured levels in insulators, which are less surely assigned, HSE06 gave a value for 7, and was 0.54 eV off on average (8% of the insulator's calculated gap), mostly too low. That missed our marks, but beat predicting no change between like cases. Against 36 measured valence offsets at insulators, HSE06 was 0.73 eV off on average (36% of their size), mostly too low. That missed our marks, but beat predicting no change between like cases. HSE06's isotropic hyperfine couplings were a median of 22% from 9 measured ones. That missed our marks, but beat predicting no change between like cases. This stack's HSE06 barrier for holes from Al₀.₂₅Ga₀.₇₅N into amorphous Al₂O₃, at its (0001) face, is 0.77 eV (77%) under the median of 2 laboratories' measurements. This stack's HSE06 barrier for electrons from Al₀.₂₅Ga₀.₇₅N into amorphous Al₂O₃, at its (0001) face, is 0.64 eV (30%) under one laboratory's measurement. A 4×4 k-mesh moved r²SCAN's formation energies of seven defects by up to 0.03 eV (about 1%) in a stack on Si that is 12 Å wide, and a Si vacancy's by 0.18 eV (about 5%) in one of 11 Å. The search for forms had one round unless the method says two, and it can miss a lower one, above all in a glass. After one round, a harder search put some charge over 0.1 eV lower in r²SCAN in 18 of 70 random defects, by 0.55 eV on average (19% of those formation energies) and up to 1.3. After two, a third round did so in 8 of 50 others, by 0.47 eV on average (23% of those formation energies) and up to 1.0. A state with fewer than two unpaired electrons had our DFT code's light search for lower electronic states, and its standard one lowered none of 180 such states. In 139 defects, VASP's r²SCAN levels on the same structures differed by 0.02 eV on average (0.8% of the first layer's HSE06 gap). In 73 cases drawn at random, a wider search from another seed found a passivated form over 0.1 eV lower in r²SCAN for 21, by up to 3.44 eV (74% of its binding energy). In 69 cases, VASP's r²SCAN binding energy on the same structures differed by 0.03 eV on average (0.5%).", "notes": ["The stack was built round an H atom at this site, so a larger passivant may have less room than one that was there as the insulator grew.", "In each charge the search preferred forms in which the passivant stays as a cap on that atom. One with other bonds can be lower.", "In HSE06 the passivant isn't only a cap, as it also bonds to other atoms: in charge +2, Al271 and O272. Such a charge's energies aren't those of one bond."], "conventions": "Edges, levels and orbitals count from each functional's own valence edge of Al₀.₂₅Ga₀.₇₅N, where that layer comes nearest to the bare defect. A built-in field makes that edge vary with depth, which moves any energy that changes the charge. A binding energy is what it takes to remove the passivant, and a reaction energy is negative where passivation gives energy off. An energy at an edge or at mid-gap has the Fermi level there in Al₀.₂₅Ga₀.₇₅N, and each defect in its lowest held charge. Atoms keep their numbers in the clean stack, added ones follow those, and z runs across the layers. Each near atom is at its periodic image nearest the defect, so a bond may cross the cell's edge. An IAO charge is an atom's charge in our DFT code's intrinsic atomic orbitals.", "band_edges_eV": {"HSE06": {"Al₀.₂₅Ga₀.₇₅N": {"valence": 0.0, "conduction": 3.71}, "amorphous Al₂O₃": {"valence": -0.22, "conduction": 5.21}}, "HISS": {"Al₀.₂₅Ga₀.₇₅N": {"valence": 0.0, "conduction": 4.6}, "amorphous Al₂O₃": {"valence": -0.44, "conduction": 6.06}}, "TASK": {"Al₀.₂₅Ga₀.₇₅N": {"valence": 0.0, "conduction": 3.67}, "amorphous Al₂O₃": {"valence": -0.07, "conduction": 6.04}}, "r²SCAN": {"Al₀.₂₅Ga₀.₇₅N": {"valence": 0.0, "conduction": 2.89}, "amorphous Al₂O₃": {"valence": 0.03, "conduction": 4.41}}, "G₀W₀ from HSE06, in the bulk crystal, on HSE06's scale, with no like correction to the defect's levels": {"known_error": "G₀W₀'s edges aren't shown to be better than the hybrids'. It has no vertex terms or vibrations, its gap of Si is 1.41 eV, or 26% over the 1.12 measured at room temperature, and a start from r²SCAN made seven crystals' gaps 6 to 15% narrower.", "Al₀.₂₅Ga₀.₇₅N": {"valence": -0.83, "conduction": 3.65}}}, "binding_energy_eV": {"against a free Br atom": {"with both in charge +1": {"HSE06": -0.63, "HISS": -0.68, "r²SCAN": -0.22}, "with both in charge 0": {"HSE06": 1.8, "HISS": 1.97, "r²SCAN": 1.99}, "at the valence edge": {"r²SCAN": -0.22}, "at mid-gap": {"HSE06": 0.66, "HISS": 0.79, "r²SCAN": 1.13}, "at the conduction edge": {"HSE06": 1.51, "HISS": 1.37, "r²SCAN": 1.91}}}, "reaction_energy_at_mid-gap_eV": {"exchanging atoms with Br₂ molecules": {"HSE06": 0.47, "HISS": 0.27, "r²SCAN": 0.02}, "from HBr, giving off 1/2 H₂": {"HSE06": 1.02, "HISS": 0.84, "r²SCAN": 0.56}}, "effect on the gap of Al₀.₂₅Ga₀.₇₅N": {"bare, it has a deep level in the gap; with the passivant, it has a deep level in the gap": ["HSE06", "HISS", "r²SCAN"], "bare, it has a deep level in the gap; with the passivant, it is neutral across the gap": ["TASK"]}, "lowest_held_charges_as_the_Fermi_level_rises_through_that_gap": {"bare": {"HSE06": ["+1", "0", "−1"], "HISS": ["+1", "0", "−1"], "TASK": ["+1", "0", "−1"], "r²SCAN": ["+1", "0", "−1"]}, "passivated": {"HSE06": ["+2", "+1", "0"], "HISS": ["+2", "0"], "TASK": ["0"], "r²SCAN": ["+1", "0"]}}, "charge_transition_levels_eV": {"bare": {"+1/0": {"HSE06": 3.0, "HISS": 3.48, "TASK": 2.52, "r²SCAN": 2.31}, "0/−1": {"HSE06": 3.42, "HISS": 3.99, "TASK": 3.13, "r²SCAN": 2.82}}, "passivated": {"+2/+1": {"HSE06": 0.48, "HISS": 0.88, "TASK": -0.34, "r²SCAN": -0.19}, "+1/0": {"HSE06": 0.56, "HISS": 0.83, "TASK": -0.09, "r²SCAN": 0.1}}}, "agreement_of_the_functionals": {"spread_of_the_binding_energy_at_mid-gap": "0.47 eV, or 71% of HSE06's binding energy", "all_give_the_reaction_with_the_elements_one_sign": true}, "bare_at_mid-gap_in_HSE06": [{"charge": "+1", "net_spin_moment_mu_B": 0, "atoms": [{"atom": "Ga144", "bonds_angstrom": {"N135": 1.883, "N126": 1.886, "N130": 1.888}, "bond_angles_degrees": [115.4, 118.8, 121.8], "iao_charge": 0.94, "iao_charge_in_the_clean_stack": 0.66}], "largest_move_of_a_host_atom_angstrom": {"within 5 Å": 0.38, "beyond": 0.18}, "included_correction_for_periodic_images_eV": 0.11}], "passivated_in_HSE06": [{"charge": "+2", "net_spin_moment_mu_B": 0, "atoms": [{"atom": "Br286", "bonds_angstrom": {"O272": 1.895, "Al271": 2.738, "Ga144": 2.793}, "bond_angles_degrees": [73.4, 91.3, 141.2], "iao_charge": 0.61}, {"atom": "Ga144", "bonds_angstrom": {"N135": 1.891, "N130": 1.896, "N126": 1.899, "Br286": 2.793}, "bond_angles_degrees": [81.6, 94.6, 115.1, 115.7, 118.3, 122.1], "iao_charge": 0.85, "iao_charge_in_the_clean_stack": 0.66}, {"atom": "Al173", "bonds_angstrom": {"O201": 1.795, "O265": 1.809, "O221": 1.814, "O172": 1.829}, "bond_angles_degrees": [100.4, 101.3, 102.5, 103.0, 117.0, 128.4], "iao_charge": 1.32, "iao_charge_in_the_clean_stack": 1.31}, {"atom": "O263", "bonds_angstrom": {"Al248": 1.752, "Al252": 1.764}, "bond_angles_degrees": [152.5], "iao_charge": -0.92, "iao_charge_in_the_clean_stack": -0.89}, {"atom": "Al271", "bonds_angstrom": {"O171": 1.707, "O284": 1.765, "O180": 1.778, "O256": 1.843, "Br286": 2.738}, "iao_charge": 1.29, "iao_charge_in_the_clean_stack": 1.34}, {"atom": "O272", "bonds_angstrom": {"Al199": 1.847, "Al186": 1.848, "Br286": 1.895}, "bond_angles_degrees": [115.7, 118.7, 124.5], "iao_charge": -0.75, "iao_charge_in_the_clean_stack": -0.89}], "new_bonds_angstrom": {"Ga144–Br286": 2.79, "Al271–Br286": 2.74, "O272–Br286": 1.9}, "broken_bonds_angstrom": {"Al173–O263": 2.67, "Al271–O272": 2.85}, "largest_move_of_a_host_atom_angstrom": {"within 5 Å": 0.76, "beyond": 0.31}, "localised_orbitals": [{"eV": 2.51, "spin": "both", "filling": 0.0, "share_on_the_near_atoms": 0.9, "largest_shares": {"Br286": 0.44, "O272": 0.24, "O162": 0.13}}, {"eV": 4.72, "spin": "both", "filling": 0.0, "share_on_the_near_atoms": 0.46, "largest_shares": {"Ga144": 0.17, "Br286": 0.07, "N130": 0.05, "N135": 0.04}}], "included_correction_for_periodic_images_eV": 0.4}, {"charge": "+1", "net_spin_moment_mu_B": 1, "atoms": [{"atom": "Br286", "bonds_angstrom": {"Ga144": 2.446}, "iao_charge": 0.24}, {"atom": "Ga144", "bonds_angstrom": {"N130": 1.908, "N135": 1.913, "N126": 1.928, "Br286": 2.446}, "bond_angles_degrees": [86.7, 94.8, 113.5, 116.8, 119.5, 120.6], "iao_charge": 0.79, "iao_charge_in_the_clean_stack": 0.66}, {"atom": "O272", "bonds_angstrom": {"Al199": 1.827, "Al186": 1.847, "Al271": 2.003}, "bond_angles_degrees": [107.6, 119.1, 129.3], "iao_charge": -0.76, "iao_charge_in_the_clean_stack": -0.89}], "new_bonds_angstrom": {"Ga144–Br286": 2.45}, "largest_move_of_a_host_atom_angstrom": {"within 5 Å": 0.32, "beyond": 0.07}, "hirshfeld_spins": {"Br286": 0.49, "O272": 0.31}, "hyperfine_couplings_MHz": [{"atom": "Br286", "isotope": "Br-79", "isotropic": 116.3, "principal_values": [-389.5, -378.3, 1116.7]}, {"atom": "O272", "isotope": "O-17", "isotropic": -101.3, "principal_values": [-217.8, -43.5, -42.7]}, {"atom": "O162", "isotope": "O-17", "isotropic": -25.6, "principal_values": [-50.8, -13.1, -12.9]}, {"atom": "Ga144", "isotope": "Ga-69", "isotropic": -31.2, "principal_values": [-33.6, -30.9, -29.1]}], "localised_orbitals": [{"eV": 1.36, "spin": "down", "filling": 0.0, "share_on_the_near_atoms": 0.92, "largest_shares": {"Br286": 0.47, "O272": 0.29}}], "included_correction_for_periodic_images_eV": 0.1}, {"charge": "0", "net_spin_moment_mu_B": 0, "atoms": [{"atom": "Br286", "bonds_angstrom": {"Ga144": 2.303}, "iao_charge": -0.06}, {"atom": "Ga144", "bonds_angstrom": {"N130": 1.928, "N135": 1.94, "N126": 1.943, "Br286": 2.303}, "bond_angles_degrees": [92.6, 94.1, 111.4, 115.3, 120.2, 120.6], "iao_charge": 0.76, "iao_charge_in_the_clean_stack": 0.66}], "new_bonds_angstrom": {"Ga144–Br286": 2.3}, "largest_move_of_a_host_atom_angstrom": {"within 5 Å": 0.43, "beyond": 0.07}, "localised_orbitals": [{"eV": 0.02, "spin": "both", "filling": 1.0, "share_on_the_near_atoms": 0.84, "largest_shares": {"Br286": 0.42, "O272": 0.2, "N126": 0.07}}], "included_correction_for_periodic_images_eV": 0.0, "near_atoms_angstrom": {"Ga144": [0.1, 0.33, -1.1], "Br286": [-0.1, -0.33, 1.1], "N126": [-1.75, -0.12, -1.5], "N135": [1.53, -0.92, -1.49], "N130": [0.62, 2.14, -1.52], "Al147": [-2.14, -1.88, -0.88], "Ga150": [1.04, -2.68, -0.87], "O162": [-2.53, -1.91, 0.84], "Al199": [0.63, 2.57, 1.96], "O165": [1.41, -2.88, 0.94], "O272": [0.66, 1.18, 3.11], "Al148": [2.3, 2.61, -0.8], "Ga111": [-1.7, -0.14, -3.44], "Al271": [-1.09, 0.8, 3.6], "Ga120": [1.5, -0.93, -3.43], "O171": [-2.61, 0.1, 2.99], "N99": [0.13, 0.38, -3.98], "O176": [1.78, -1.57, 3.28], "Al115": [0.59, 2.14, -3.43]}}], "higher_forms_with_the_passivant": {"charge +2": {"r²SCAN": [{"eV_higher": 0.25, "net_spin_moment_mu_B": 0, "new_bonds_angstrom": {"N135–Br286": 2.09, "Ga144–Br286": 2.41, "O272–Br286": 2.28}, "broken_bonds_angstrom": {"Ga120–N135": 2.56}}]}}, "charges_tried_and_not_held_with_the_passivant": {"r²SCAN": {"+4": "a hole lay in the stack's own filled states, wholly or in part", "+3": "a hole lay in the stack's own filled states, wholly or in part"}}, "run_times": ["r²SCAN relaxation in our DFT code, 5 runs (284 to 285 atoms): 55 to 374 s each on 16 vCPUs (AMD EPYC, Intel Xeon).", "search of the defect's forms with the learned potential PET-MAD, 3 runs (284 to 285 atoms): 169 to 185 s each on 16 vCPUs (AMD EPYC, Intel Xeon).", "r²SCAN single point with a search for lower states in our DFT code, 4 runs (284 to 285 atoms): 111 to 289 s each on 16 vCPUs (AMD EPYC, Intel Xeon).", "r²SCAN rough single points on the proposed forms in our DFT code, 3 runs (284 to 285 atoms): 105 to 162 s each on 16 vCPUs (AMD EPYC, AMD EPYC 9755).", "HSE06 relaxation in our DFT code (285 atoms): 322 s on 16 vCPUs (AMD EPYC).", "HSE06 single point with a search for lower states in our DFT code, 4 runs (284 to 285 atoms): 36 to 44 s each on one H200.", "HSE06 relaxation in our DFT code, 3 runs (284 atoms): 21 to 24 s each on one H200.", "HISS single point with a search for lower states in our DFT code, 4 runs (284 to 285 atoms): 59 to 118 s each on one H200.", "TASK single point with a search for lower states in our DFT code, 4 runs (284 to 285 atoms): 131 to 244 s each on 16 vCPUs (AMD EPYC, Intel Xeon).", "r²SCAN relaxation in our DFT code, 15 runs (285 atoms): 11 to 23 s each on one H100.", "relaxations with a learned potential, and not DFT, 6 runs (285 atoms): 7 to 18 s each on one shared H100.", "r²SCAN single point with a search for lower states in our DFT code, 3 runs (285 atoms): 14 to 19 s each on one H100.", "HSE06 relaxation in our DFT code, 4 runs (285 atoms): 18 to 26 s each on one H100.", "HSE06 single point with a search for lower states in our DFT code, 3 runs (285 atoms): 38 to 48 s each on one H100.", "HISS single point with a search for lower states in our DFT code, 3 runs (285 atoms): 51 to 56 s each on one H100.", "TASK single point with a search for lower states in our DFT code, 3 runs (285 atoms): 15 to 16 s each on one H100."]}